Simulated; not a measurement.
{"reaction": "Zn(NHtBu)2 → Zn(NHtBu) + NHtBu", "what": "Loss of NHtBu from bis(tert-butylamido)zinc as a radical, in the gas", "ligands": {"NHtBu": "tert-butylamido"}, "about": "Each species is calculated as one uncharged molecule in vacuum, in its lowest form found, whatever its form in a real solid, liquid or vapour. Molecules are chosen to fill series, and some have never been made.", "series": ["Loss of NHtBu from M(NHtBu)2 as a radical, in the gas", "Loss of X from ZnX2 as a radical, in the gas", "Loss of NHtBu from Zn(NHtBu)Z as a radical, in the gas"], "method": {"program": "The DFT code, in Gaussian basis sets, with all electrons and scalar relativity (X2C).", "structures": "Shapes, conformers and spins were searched with the learned potential OrbMol-v2. The lowest few of each spin were then relaxed in PBE0-D3(BJ), which also gave the harmonic vibrations. That used x2c-TZVPPall on C and H, and the energies' basis on other atoms.", "energies": "Single points on those structures, each with a search for lower electronic states, in x2c-TZVPPall (quadruple zeta from K on) with added diffuse functions, and with no counterpoise correction. Open shells are unrestricted, and so is a singlet where that lowers it. Each species has the spin that is lowest in ωB97M-V, which is the main method. ωB97M(2) is a double hybrid.", "CCSD(T)": "On restricted Hartree–Fock orbitals, in x2c-TZVPPall, plus MP2's change on going to x2c-QZVPPall with added diffuse functions. Hf to Hg instead have cc-pwCVTZ-PP and cc-pwCVQZ-PP, with core potentials. The valence is correlated, with any shells just under it, and the rest is frozen. It isn't extrapolated to a complete basis.", "thermal_terms": "An ideal gas at 1 bar, of rigid rotors with PBE0-D3(BJ)'s unscaled harmonic vibrations. The entropy of modes under about 100 cm⁻¹ is damped by Grimme's formula. Only one conformer counts, so entropies and free energies of floppy molecules are rough. All the methods share these terms, and the spin–orbit shift.", "charges_and_bond_orders": "Intrinsic charges and spin populations come from the DFT code's own form of intrinsic atomic orbitals, and bond orders are Wiberg–Mayer indices in similar orbitals.", "spin_orbit_coupling": "Only degenerate radicals' first-order lowering is counted, from their PBE0 orbitals, or for a free atom from the DFT code's built-in PBE atom."}, "check_against_measurements": "This reaction counts as unchecked, as the check had too few cases like it. On 36 measured main-group bond enthalpies (nearly all to H, halogens or alkyls, and none of them to Ga or In), ωB97M-V is off by a mean of 10 kJ/mol (3.1%), and passes the marks that were set beforehand.", "check_of_the_search": "Of 139 random reactions that were searched again, with 2.5 times the effort and other random starts, 0 of 263 species and 2 of 32 saddles came out over 4 kJ/mol lower. The largest fall in a barrier was 41 kJ/mol (13%). The reaction enthalpies moved by a mean of 0.1 kJ/mol (0.04%). That leaves out 1 whose repeat hadn't ended.", "products_less_reactants": {"enthalpy_at_298_K_kJ_per_mol": {"ωB97M-V": 332.6, "PBE0-D3(BJ)": 315.4, "r²SCAN-D4": 308.9, "ωB97M(2)": 340.1, "CCSD(T)": 348.9}, "agreement": "The 5 values agree on its sign. They span 40 kJ/mol, or 12% of ωB97M-V's.", "its_parts_kJ_per_mol": {"ωB97M-V electronic energy": 343.7, "spin–orbit shift": 0.0, "PBE0-D3(BJ) zero-point energy": -11.3, "heating to 298 K": 0.1}, "PBE0-D3(BJ)_entropy_at_298_K_J_per_mol_K": 196, "ωB97M-V_Gibbs_energy_at_1_bar_kJ_per_mol": {"298 K": 274, "500 K": 231, "700 K": 189}, "D3(BJ)_dispersion's_part_of_PBE0's_value_kJ_per_mol": 11.6}, "the_broken_bond_in_PBE0-D3(BJ)": {"ligand": "NHtBu", "distances_Å": {"Zn–N": 1.796}, "bond_order": 0.56, "relaxed_force_constant_N_per_m": 326, "ligand's_intrinsic_charge_e": -0.67, "ligand's_Bader_charge_e": -0.53, "electronic_energy_to_part_the_unrelaxed_fragments_kJ_per_mol": 336, "their_relaxation_afterwards_kJ_per_mol": {"the rest": -6, "the ligand": -5}}, "ceilings_on_the_rate": {"method": "A rough ceiling, as no path was searched: the equilibrium constant, times the rate at which the two products would rejoin if every collision of hard spheres 5 Å across did so, and at most kT/h. A barrier to rejoining, a change of spin or the need to line up makes the real rate lower, perhaps by powers of ten. It's the forward rate alone, in the high-pressure limit, so a small molecule at a reactor's pressure can be far slower, and a surface far faster. The rates aren't checked against measurements, and an error of 10 kJ/mol changes one 8-fold at 300 °C. The methods share their entropies, whose error can be tenfold too, and isn't in the spread.", "200 °C": {"log10_of_the_rate_per_s": {"ωB97M-V": -16.4, "PBE0-D3(BJ)": -14.5, "r²SCAN-D4": -13.8, "ωB97M(2)": -17.3, "CCSD(T)": -18.2}, "spread_across_methods_in_powers_of_ten": 4.4, "in_ωB97M-V": {"set_by": "the products' parting", "ΔH_kJ_per_mol": 331, "log10_of_the_prefactor_of_exp(−ΔH/RT)_per_s": 20.1}}, "300 °C": {"log10_of_the_rate_per_s": {"ωB97M-V": -10.0, "PBE0-D3(BJ)": -8.4, "r²SCAN-D4": -7.8, "ωB97M(2)": -10.7, "CCSD(T)": -11.5}, "spread_across_methods_in_powers_of_ten": 3.6, "in_ωB97M-V": {"set_by": "the products' parting", "ΔH_kJ_per_mol": 330, "log10_of_the_prefactor_of_exp(−ΔH/RT)_per_s": 20.1}}, "400 °C": {"log10_of_the_rate_per_s": {"ωB97M-V": -5.4, "PBE0-D3(BJ)": -4.1, "r²SCAN-D4": -3.6, "ωB97M(2)": -6.0, "CCSD(T)": -6.7}, "spread_across_methods_in_powers_of_ten": 3.1, "in_ωB97M-V": {"set_by": "the products' parting", "ΔH_kJ_per_mol": 328, "log10_of_the_prefactor_of_exp(−ΔH/RT)_per_s": 20.1}}}, "species": [{"species": "Zn(NHtBu)2", "name": "bis(tert-butylamido)zinc", "formula": "C8H20N2Zn", "spin": "singlet", "starts_relaxed": {"by the learned potential": 32, "by DFT, until clearly higher": 2}, "in_PBE0-D3(BJ)": {"bonds_to_the_centre": [{"ligand": "NHtBu", "count": 2, "distances_Å": {"Zn–N": 1.796}, "bond_order": 0.56, "relaxed_force_constant_N_per_m": 326, "ligand's_intrinsic_charge_e": -0.67}], "angles_degrees": {"N–Zn–N": [176]}, "centre's_charge_e": {"intrinsic": 1.33, "Bader": 1.06}, "dipole_moment_D": 0.46, "highest_filled_level_eV": -6.06, "orbital_gap_eV": 5.6, "zero_point_energy_kJ_per_mol": 722.0, "entropy_at_298_K_J_per_mol_K": 515, "strongest_harmonic_infrared_bands_[cm⁻¹,km/mol]": [[1016, 68], [1258, 211], [3028, 127], [3114, 183], [3129, 134]], "atoms_Å": "Zn 0.000 0.000 0.000; C -1.841 2.118 -1.241; C -1.894 2.166 0.280; C -1.149 3.409 0.773; C -3.351 2.241 0.732; N -1.299 0.946 0.802; H -0.804 2.073 -1.594; H -2.371 1.239 -1.614; H -2.296 3.007 -1.680; H -1.605 4.330 0.400; H -0.108 3.381 0.444; H -1.155 3.448 1.865; H -3.839 3.145 0.361; H -3.902 1.371 0.372; H -3.411 2.253 1.823; H -1.390 0.885 1.805; C 1.272 -3.405 -0.633; C 0.997 -2.220 -1.563; C -0.456 -2.264 -2.016; C 1.910 -2.315 -2.785; N 1.234 -0.951 -0.894; H 1.115 -4.362 -1.138; H 0.615 -3.361 0.238; H 2.305 -3.376 -0.277; H -0.677 -3.192 -2.546; H -1.135 -2.209 -1.158; H -0.674 -1.426 -2.683; H 1.713 -1.488 -3.468; H 1.764 -3.257 -3.320; H 2.959 -2.262 -2.481; H 2.205 -0.834 -0.648"}}, {"species": "Zn(NHtBu)", "name": "(tert-butylamido)zinc", "formula": "C4H10NZn", "spin": "doublet", "⟨S²⟩_in_ωB97M-V": 0.756, "starts_relaxed": {"by the learned potential": 24, "by DFT, until clearly higher": 1}, "in_PBE0-D3(BJ)": {"bonds_to_the_centre": [{"ligand": "NHtBu", "count": 1, "distances_Å": {"Zn–N": 1.887}, "bond_order": 0.58, "relaxed_force_constant_N_per_m": 163, "ligand's_intrinsic_charge_e": -0.67}], "centre's_charge_e": {"intrinsic": 0.67, "Bader": 0.46}, "centre's_intrinsic_spin_population": 0.66, "dipole_moment_D": 0.66, "highest_filled_level_eV": -5.49, "orbital_gap_eV": 2.97, "zero_point_energy_kJ_per_mol": 358.8, "entropy_at_298_K_J_per_mol_K": 380, "strongest_harmonic_infrared_bands_[cm⁻¹,km/mol]": [[1244, 82], [1386, 34], [3026, 49], [3113, 88], [3135, 47]], "atoms_Å": "Zn 0.000 0.000 0.000; C -0.876 3.247 -0.975; C 0.136 2.361 -1.706; C 0.166 2.750 -3.186; C 1.520 2.566 -1.105; N -0.196 0.943 -1.623; H -0.896 3.002 0.090; H -1.880 3.090 -1.375; H -0.632 4.308 -1.078; H 0.890 2.136 -3.722; H -0.815 2.596 -3.642; H 0.433 3.802 -3.310; H 2.250 1.928 -1.606; H 1.841 3.605 -1.198; H 1.521 2.317 -0.038; H -1.117 0.784 -2.020"}}, {"species": "NHtBu", "name": "tert-butylaminyl radical", "formula": "C4H10N", "smiles": "CC(C)(C)[NH]", "spin": "doublet", "⟨S²⟩_in_ωB97M-V": 0.754}], "run_times": ["search over shapes, conformers and spins, with the learned potential OrbMol-v2, 3 runs (15 to 31 atoms): 41 to 107 s each on 4 vCPUs (AMD EPYC, Intel Xeon).", "PBE0-D3(BJ) relaxations and vibrations, in the DFT code (31 atoms): 418 s on 16 vCPUs (AMD EPYC).", "single points in four functionals, with PBE0's charges and bond orders, in the DFT code (31 atoms): 161 s on 16 vCPUs (AMD EPYC).", "PBE0-D3(BJ) relaxations and vibrations, in the DFT code (16 atoms): 175 s on 8 vCPUs (AMD EPYC).", "single points in four functionals, with PBE0's charges and bond orders, in the DFT code (16 atoms): 111 s on 8 vCPUs (AMD EPYC).", "PBE0-D3(BJ) relaxations and vibrations, in the DFT code (15 atoms): 48 s on 4 vCPUs (AMD EPYC).", "single points in four functionals, with PBE0's charges and bond orders, in the DFT code (15 atoms): 65 s on 4 vCPUs (AMD EPYC).", "CCSD(T) in a triple-zeta basis, and MP2 in a quadruple-zeta one, in the DFT code (31 atoms): 47 s on one H200.", "CCSD(T) in a triple-zeta basis, and MP2 in a quadruple-zeta one, in the DFT code, in which at least one calculation stopped for want of memory (16 atoms): 109 s on 16 vCPUs (AMD EPYC).", "CCSD(T) in a triple-zeta basis, and MP2 in a quadruple-zeta one, in the DFT code (16 atoms): 622 s on 32 vCPUs (AMD EPYC).", "CCSD(T) in a triple-zeta basis, and MP2 in a quadruple-zeta one, in the DFT code (15 atoms): 133 s on 16 vCPUs (AMD EPYC).", "PBE0-D3(BJ) single points of the two unrelaxed fragments, in the DFT code (16 atoms): 13 s on 8 vCPUs (AMD EPYC)."]}